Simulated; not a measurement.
{"formula": "TlBiS2", "space_group": "R-3m", "property": "relaxed structure and ground state", "method": {"name": "rev-vdW-DF2", "program": "VASP 6.6.1", "in_general": "The crystal is relaxed with density functional theory in VASP, a plane-wave PAW code, using rev-vdW-DF2, a nonlocal van der Waals functional, with spin. DFT starts from a learned potential's guess (PET-MAD or PET-OMat) where that lies near the starting structure, and from the starting structure too where the guess goes far. A few collinear magnetic orders are tried wherever a moment survives, and the relaxation keeps the starting symmetry unless such an order lowers it. All this is at 0 K, for perfectly ordered crystals, without zero-point energy, spin–orbit coupling or a Hubbard U. VASP gives the energies, forces and stresses, and our own optimiser moves the atoms and the cell, with the stress corrected for the finite cutoff.", "caveats": ["Spin–orbit coupling, which is left out, may narrow or close this gap. In our tests on 266 insulators with bismuth, pooled over methods from PBE and r²SCAN to hybrids and G₀W₀, it took 0.45 eV off the gap in the median, and up to 1.7."]}, "values": {"volume_Å3_per_atom": 27.08, "density_g_per_cm3": 7.32, "formation_energy_eV_per_atom": -0.472, "band_gap_eV": 0.36, "least_direct_gap_eV": 0.36, "magnetic_order": "none"}, "structure": {"cell": {"a": 4.125, "c": 22.05}, "sites": [["Tl", "3a", 0, 0, 0], ["Bi", "3b", 0, 0, 0.5], ["S", "6c", 0, 0, 0.2381]], "relaxed_in": "rev-vdW-DF2", "starting_structure": "a measured one from the Crystallography Open Database", "before_relaxation": {"space_group": "R-3m", "cell": {"a": 4.104, "c": 21.872}, "sites": [["Tl", "3a", 0, 0, 0], ["Bi", "3b", 0, 0, 0.5], ["S", "6c", 0, 0, 0.2376]]}}, "measured": ["Measured at 295 K: a = 4.104 Å and c = 21.872 Å (Teske and Bensch, Acta Crystallographica E, 2006; COD 2209681). The relaxed volume is 1.9% larger. In the measured cell, the relaxed fractional coordinates put every atom within 0.02 Å of its measured place."], "notes_on_the_results": {"notes": ["Relaxed TlBiS₂: space group R-3m, 4 atoms in the primitive cell, 27.08 Å³ per atom, 7.32 g/cm³", "Neighbours: Tl has 6 S at 3.18 Å [TlS₆ octahedron, angles 81 to 99°]. Bi has 6 S at 2.86 Å [BiS₆ octahedron]. S has 3 Bi at 2.86 Å and 3 Tl at 3.18 Å.", "Formation energy: −0.472 eV per atom, from hcp Tl (space group P6_3/mmc), rhombohedral Bi (space group R-3m) and orthorhombic S₈ (space group Fddd).", "Magnetism: no moments survive from a start with parallel spins.", "Band gap (rev-vdW-DF2): 0.36 eV, direct, at Γ. Spin–orbit coupling, which is left out, may narrow or close this gap. In our tests on 266 insulators with bismuth, pooled over methods from PBE and r²SCAN to hybrids and G₀W₀, it took 0.45 eV off the gap in the median, and up to 1.7."]}, "run_times": {"this_calculation": ["VASP, rev-vdW-DF2 single point (4 atoms, 49 k-points, spin-polarised, light settings): 24 s on 16 vCPUs (Intel Xeon).", "The learned potential PET-OMat, finite-difference Hessian to precondition DFT's relaxation, 2 runs (4 atoms): 7 to 8 s each on 4 vCPUs (Intel Xeon).", "VASP, rev-vdW-DF2 relaxation, 2 runs (4 atoms): 80 s (196 k-points, 3 steps) and 2.5 min (108 k-points, 4 steps) on 16 vCPUs (AMD EPYC).", "VASP, rev-vdW-DF2 single point with band energies (4 atoms, 196 k-points, bands at 164 k-points): 66 s on 16 vCPUs (AMD EPYC).", "Together these used 86 vCPU-minutes."]}}